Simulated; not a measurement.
{"formula": "LaFe2AsN", "space_group": "Cmcm", "property": "altermagnetism and spin splitting", "method": {"name": "r²SCAN", "program": "dft", "known_error": "Its classing of a given order agreed with a second analysis for all 137 antiferromagnets in our tests, so it is as sure as the calculated order and structure."}, "notes": ["These values belong to the calculated collinear order, which may well not be the real one, and another order would have others.", "The remaining notes are on the crystal's structure and ground state.", "r²SCAN can give a metal moments that are too large, or that the real one lacks, and can choose the wrong order."], "structure": {"cell": {"a": 3.733, "b": 11.125, "c": 7.447}, "sites": [["La", "4c", 0, 0.4615, 0.25], ["Fe", "8f", 0, 0.1702, 0.0452], ["As", "4c", 0, 0.7333, 0.25], ["N", "4a", 0, 0, 0]], "relaxed_in": "r²SCAN", "starting_structure": "a calculated one from the Materials Project"}, "values": {"is_altermagnet": false, "largest_spin_moment_within_a_sphere_μB": 2.6, "best_other_order_less_best_altermagnet_meV_per_magnetic_atom": -27}, "measured": ["Measured: ordered moment 1.7 μB (for Fe, neutron powder diffraction at 300 K)."], "ground_state": {"method": "r²SCAN", "program": "dft", "energy_above_hull_meV_per_atom": 3, "magnetic_order": "antiferromagnetic"}, "notes_on_the_results": {"notes": ["In the calculated order, spins are parallel out to 2.66 Å, and opposed in all of the Fe–Fe pairs at 3.05 Å and in none at 3.73 Å. The real crystal's pattern can be another.", "It isn't an altermagnet, since a translation takes one spin's atoms to the other's, which makes the two spins' bands the same at every k-point. Of the orders that were searched, the best altermagnet lies 27 meV per Fe higher. That compares the best order of each sort on the structure and k-points of the search's rougher runs, and so leaves out what each gains by relaxing."]}}